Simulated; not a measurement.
{"film": "amorphous In–Sn–Zn oxide (In:Sn:Zn = 1:1:1)", "defect": "one H in an oxygen vacancy", "series": "Single H atoms in oxygen vacancies in amorphous In–Sn–Zn oxide (In:Sn:Zn = 1:1:1), from site to site", "method": "Plane-wave PAW DFT in our DFT code, at the one k-point (¼, ¼, ¼) and at the film's own fixed lattice. r²SCAN found the structures, with the middle of a smooth cutoff at 330 eV in the searches and then at 540 eV. HSE06, DD-PBE0 and HISS are single points at those structures, at 510 eV. DD-PBE0 has 1/ε∞ = 0.256 of exact exchange, by the film's calculated ε∞, and HISS is a double range-separated hybrid. An even number of electrons was relaxed without spin, and then tested for a lower magnetic state in r²SCAN, but in the hybrids only at saddles with a narrow gap. \"HSE06, relaxed\" is no single point, but has each structure converged again in HSE06. At each charge DFT relaxed starting structures about the site, and for a full shell that stayed there a learned potential proposed more. The lowest form at the site was taken, which needn't be the lowest in the cell. Where hops were searched, it then settled, step by step, into any lower minimum that it reaches with its electrons kept, either over less than 0.2 eV or, if that minimum is no hop away, by a way no higher than its lowest hop. Values are for the settled form unless they say otherwise. Only forms with the H on metal were searched, and a hydroxyl beside trapped electrons may lie lower, as one did by 1.1 eV in r²SCAN in a cell of amorphous SnO₂. Further electrons count as the defect's if a metal within 4.2 Å of the H has a good share of them, so their trap may be a new bond beside it. Some starts at −1 moved metals, an O or the H by 1 to 3 Å to make room for one, and how fast such a form arises is unknown. The learned potential followed up only the first round of those starts, and only where that gave a new or lower form. A formation energy has the Fermi level at the conduction edge, counts O from ½O₂ and H from ½H₂ at rest, and has Kumagai and Oba's correction for a charge's images. A level (q/q′) is the Fermi level at which those charges tie. Levels are counted from the same method's conduction edge in the perfect cell, with its atoms at rest, so a negative one is in the gap and a positive one in the band. That edge is at Γ, from a 2×2×2 mesh. Electrons that spread over more than a quarter of the atoms are the band's, and give no value. Atoms' shares and charges, lengths and harmonic wavenumbers are r²SCAN's. A free energy adds the ideal gas and three modes for each atom that comes or goes, and no other change in the film's vibrations or edges. To see whether the glass itself had relaxed, each full shell's form was undone, with any missing O put back in the best of up to 25 holes. A form one hop away wasn't, and may include such a gain. It's the end of one of the lowest few hops, and others may end lower. A metal counts as bonded to O and to H within 2.65 and 2.45 Å for In, 2.6 and 2.35 Å for Sn and 2.5 and 2.25 Å for Zn. A bond to O is broken or made if it passes that by 0.15 Å on both sides. Coordinates are in Å from the O, the vacant site, the H or the middle of two H.", "film's_making": "The film is modelled by 6 cubic and periodic cells of 150 atoms, with no surface and no hydrogen of their own. They're fully oxidised (In at +3, Sn at +4, Zn at +2), so no cation dopes them, and they have no carriers. A learned potential cooled each from a melt, at 30 K/ps from 1,900 to 700 K, at no pressure. Its cations began mixed at random, and cells so small can't show whether they would separate. 1 more of this film's cells was dropped for beginning to crystallise. r²SCAN relaxed the cells to zero pressure, though a cube keeps a shear stress, mostly of 1 to 2 GPa, and aged them: it put a vacancy (neutral, and +2) or a proton at each O, or a hydride beside each metal atom, relaxed, undid that and relaxed again, and kept forms that were over 0.04 eV lower with no O–O or metal–metal bond. A wider search can still find lower ones. A sputtered or ALD film isn't made so, and its structure may differ.", "known_errors": "A random sample of defects was repeated, across some tens of amorphous oxides of In or Sn with various other cations. At the same structures, 34 r²SCAN levels differed in VASP by 0.03 eV, and 70 formation energies by 0.05 (root mean squares; 2 and 4% of the gap). From each method's conduction edge, 136 levels lay on average 0.53 eV higher in r²SCAN than in the RPA with G₀W₀'s edge, and 0.38 higher in HSE06 (20 and 14% of G₀W₀'s gap). DD-PBE0's and HISS's differed from the RPA's by 2 and 4% of it (root mean squares), though their gaps are 19 and 23% wider. None of those was a one-electron level, or that of a hydroxyl's own search. The following tests are of the same methods in amorphous In–Ga–Zn oxides, and not in this film. At 34 sites r²SCAN's search was repeated with twice the effort and another seed. Of their 60 forms, 49 kept their energy within 0.05 eV. Seven came out lower, by up to 0.4 eV (about 30% of r²SCAN's gap), and four higher, by up to 0.75. Forms in five compositions were relaxed again in cells eight times as large, in r²SCAN at the lower cutoff and with no new search. Some bare vacancies then gave their electrons to the band, and fell by 0.4 to 1.5 eV (30% of r²SCAN's gap or more), so the small cell can hold forms that a film wouldn't. They were all three neutral ones whose filled level lay within 0.3 eV of the conduction edge, three of 13 from there to 0.7, and seven of nine at +1 within 0.6, but none of 13 deeper forms. With electrons kept at the defect, 39 levels moved by 0.05 eV (root mean square; 4% of that gap), and 81 formation energies by 0.06, but 20 others, in which more than five atoms move over 0.5 Å, by 0.18 (15%). Those tests were made before starts that rearrange the film were added at −1. With about twice the starts, that form's energy then stayed within 0.05 eV at 11 of 16 sites, fell at two, by up to 0.7 eV (about half of r²SCAN's gap), and rose at three, by up to 0.5. In cells eight times as large, 20 forms with two electrons trapped beside one H were relaxed again too. Five of the nine whose filled level lay over r²SCAN's conduction edge or within 0.3 eV of it gave them to the band, but none of 11 deeper ones. With their electrons kept, their levels moved by 0.05 eV (root mean square; 3% of r²SCAN's gap).", "lab_check": "Nothing that this method gives for defects in this film has been checked against measurements. Against six measured amorphous oxides with Sn or Mg, HSE06's gaps were on average 31% too narrow, and HISS's and DD-PBE0's 12 and 15% off (root mean squares). What follows is of the same method in oxides of In, Ga and Zn alone. We found no measured thermodynamic level or formation energy of this defect in an amorphous film, so those and their trends with composition are unchecked. In crystalline ZnO, r²SCAN makes H on an O site a shallow donor, as is observed. Five of hydrogen's harmonic wavenumbers in crystalline ZnO and In₂O₃ were 5.3% from measured ones in r²SCAN (root mean square, with the stretches' anharmonicity taken out), which just misses our bar of 5%. This defect's two were 8% low and 5% high. HSE06's gap of amorphous InGaZnO₄ is 21% under measured ones, and DD-PBE0's and HISS's are 8 to 9% over.", "cell": {"atoms": "In20 Sn20 Zn20 O90", "side_Å": 12.32, "film's_density_g/cm³": 6.49}, "site": "cell 4, site 146 (In3Sn), an O that was chosen at random, apart from its cell's others", "that_O_in_the_perfect_film": {"its_metals_(and_how_many_O_each_has)": "Sn at 2.05 Å (6 O), In at 2.08 Å (6 O), In at 2.24 Å (6 O), In at 2.52 Å (6 O)", "Bader_charge_e": -1.31, "electron's_potential_energy_over_the_mean_at_O_eV": 0.28, "atoms_within_3.5_Å_xyz": "O 0.00 0.00 0.00; Sn 1.41 -0.02 1.48; In -1.90 0.82 -0.17; In -0.47 -2.16 0.36; In 1.12 2.22 -0.44; O 1.70 -1.83 0.48; O 2.59 0.69 -0.16; O -0.14 -0.83 2.62; O -0.88 2.60 -0.70; O -1.64 0.46 -2.27; Zn 2.44 -1.06 -1.21; O 1.10 2.18 1.78; O -2.51 -1.66 0.37; O -2.13 1.33 1.85; Zn -1.33 -1.37 -2.67; O -0.75 -2.96 -1.60"}, "cell's_gap_eV": {"r²SCAN": 1.08, "HSE06": 2.17, "DD-PBE0": 2.92, "HISS": 3.11, "HSE06, relaxed": 2.24}, "calculated_static_permittivity_in_the_correction": 15.0, "charges": [{"charge": "+1", "starting_structures": "27", "hydrogen_is": "H on metal", "hydrogen": [{"nearest_O_Å": 2.515, "its_metals": "Sn at 1.85 Å (5 O), In at 2.01 Å (5 O)", "Bader_charge_e": -0.5}], "from_the_chosen_site_Å": 0.4, "film's_change": {"furthest_move": "In by 1.33 Å", "move_over_0.5_Å": "1 In and 1 Zn", "bonds_broken": "1 In–O and 1 Zn–O", "bonds_made": "2 In–O and 2 Zn–O"}, "atoms_within_3.5_Å_xyz": "H 0.00 0.00 0.00; Sn 1.31 -0.30 1.27; In -1.91 0.48 -0.40; In 1.20 2.08 -0.51; O 1.43 -2.06 0.17; O -0.81 2.22 -0.91; O 2.51 0.38 -0.34; O -0.23 -1.18 2.33; O 1.12 1.86 1.66; In -0.63 -2.70 0.23; O -2.10 1.03 1.63; O -2.35 -1.63 -0.02; O -1.57 0.11 -2.47; Zn 2.42 -1.38 -1.44", "H's_wavenumbers_cm⁻¹": [1606, 852, 786], "formation_energy_eV": {"r²SCAN": 2.52, "HSE06": 2.47, "DD-PBE0": 2.8, "HISS": 3.13, "HSE06, relaxed": 2.54}, "of_which_the_images'_correction_in_r²SCAN_eV": 0.1, "to_add_for_a_free_energy_eV": {"note": "Those two gases can't be in equilibrium together. In H₂, water sets a far lower potential for O, which wasn't calculated."}}, {"charge": "0", "starting_structures": "10, of which 7 gave electrons to the conduction band", "hydrogen_is": "H on metal", "hydrogen": [{"nearest_O_Å": 2.51, "its_metals": "Sn at 1.87 Å (5 O), In at 1.90 Å (4 O)", "Bader_charge_e": -0.5}], "trapped_electrons": {"of_the_highest_filled_level": "Sn with 4 O has 34% (and gains 0.59 e)"}, "from_the_chosen_site_Å": 0.39, "film's_change": {"furthest_move": "O by 1.42 Å", "move_over_0.5_Å": "5 O, 1 In and 1 Zn", "bonds_broken": "3 In–O, 1 Sn–O and 1 Zn–O", "bonds_made": "4 In–O, 1 Sn–O and 2 Zn–O"}, "trapped_electrons'_Kohn–Sham_level_eV": {"r²SCAN": -0.46, "HSE06": -1.1, "DD-PBE0": -1.82, "HISS": -1.8, "HSE06, relaxed": -1.08}, "formation_energy_eV": {"r²SCAN": 3.97, "HSE06": 3.76, "DD-PBE0": 3.78, "HISS": 4.08, "HSE06, relaxed": 3.78}}, {"charge": "−1", "starting_structures": "134, of which 96 gave electrons to the conduction band, 2 went to another place or bonding and 2 trapped their charge elsewhere in the film", "hydrogen_is": "H on metal", "hydrogen": [{"nearest_O_Å": 2.51, "its_metals": "Sn at 1.87 Å (5 O), In at 1.91 Å (4 O)", "Bader_charge_e": -0.5}], "trapped_electrons": {"of_the_highest_filled_level": "Sn with 4 O has 35% (and gains 1.04 e)"}, "from_the_chosen_site_Å": 0.36, "film's_change": {"furthest_move": "O by 1.62 Å", "move_over_0.5_Å": "6 O, 1 In and 1 Zn", "bonds_broken": "3 In–O, 2 Sn–O and 2 Zn–O", "bonds_made": "4 In–O, 1 Sn–O and 2 Zn–O"}, "atoms_within_3.5_Å_xyz": "H 0.00 0.00 0.00; Sn 1.35 -0.35 1.25; In -1.77 0.53 -0.47; O -0.72 2.29 -0.72; O 1.46 -2.07 0.08; O 2.51 0.39 -0.35; O -0.15 -1.40 2.15; In 1.32 2.14 -0.53; O 1.13 1.82 1.64; In -0.64 -2.65 0.28; O -2.35 -1.51 -0.06; O -1.68 0.18 -2.51; Zn 2.44 -1.38 -1.48", "H's_wavenumbers_cm⁻¹": [1657, 860, 715], "trapped_electrons'_Kohn–Sham_level_eV": {"r²SCAN": -0.29, "HSE06": -0.9, "DD-PBE0": -1.61, "HISS": -1.48, "HSE06, relaxed": -0.96}, "formation_energy_eV": {"r²SCAN": 4.0, "HSE06": 3.51, "DD-PBE0": 3.2, "HISS": 3.41, "HSE06, relaxed": 3.49}, "of_which_the_images'_correction_in_r²SCAN_eV": 0.03, "to_add_for_a_free_energy_eV": {"note": "Those two gases can't be in equilibrium together. In H₂, water sets a far lower potential for O, which wasn't calculated."}}], "level_(+1/−1)_from_the_conduction_edge_eV": {"r²SCAN": 0.74, "HSE06": 0.52, "DD-PBE0": 0.2, "HISS": 0.14, "HSE06, relaxed": 0.47}, "stable_charge_at_the_conduction_edge,_before_any_hop": {"r²SCAN": "+1", "HSE06": "+1", "DD-PBE0": "+1", "HISS": "+1", "HSE06, relaxed": "+1"}, "those_methods_agree_on_it": true, "formation_energy_of_this_site's_vacancy_with_no_H,_before_any_settling_elsewhere,_by_charge_eV": {"+2": {"r²SCAN": 1.98, "HSE06": 2.11, "DD-PBE0": 2.78, "HISS": 3.21, "HSE06, relaxed": 2.23}, "0": {"r²SCAN": 3.21, "HSE06": 2.99, "DD-PBE0": 3.04, "HISS": 3.56}}, "energy_of_filling_it_from_H₂,_for_each_H,_with_electrons_at_the_conduction_edge_eV": {"from charge 0 to +1": {"r²SCAN": -0.69, "HSE06": -0.52, "DD-PBE0": -0.24, "HISS": -0.43}, "from charge +2 to +1": {"r²SCAN": 0.54, "HSE06": 0.36, "DD-PBE0": 0.02, "HISS": -0.08, "HSE06, relaxed": 0.32}}, "notes": ["At charge 0, in r²SCAN, the highest filled level lies over the conduction edge or within 0.6 eV of it, so in a larger cell the band may take its electrons.", "At charge −1, in r²SCAN, the highest filled level lies over the conduction edge or within 0.3 eV of it, so in a larger cell the band may take its electrons."], "note_on_the_runs": "A run of rough relaxations has up to four, with the time of all and the steps of the longest.", "run_times": ["rough r²SCAN relaxations of a search, in our DFT code, 65 runs (150 atoms): 56 to 1,990 s each on 4 vCPUs (AMD EPYC, AMD EPYC 9755, Intel Xeon).", "relaxations with a learned potential, and not DFT, 2 runs (150 atoms): 6 to 8 s each on one shared H100.", "r²SCAN relaxation and single point, in our DFT code, 7 runs (150 atoms): 176 to 521 s each on 8 vCPUs (AMD EPYC, AMD EPYC 9755, Intel Xeon).", "single points in HSE06, DD-PBE0, HISS, with the search for lower states, in our DFT code, 2 runs (150 atoms): 469 to 603 s each on 16 vCPUs (AMD EPYC).", "HSE06 relaxation and single point, in our DFT code, 2 runs (150 atoms): 380 to 394 s each on 16 vCPUs (AMD EPYC).", "r²SCAN force constants by finite differences, in our DFT code, 3 runs (150 atoms): 170 to 305 s each on 8 vCPUs (AMD EPYC, AMD EPYC 9755, Intel Xeon).", "single points in HSE06, DD-PBE0, HISS, with the search for lower states, in our DFT code, 3 runs (150 atoms): 40 to 125 s each on one H100.", "HSE06 relaxation and single point, in our DFT code, 3 runs (150 atoms): 21 to 56 s each on one H100.", "the molecule O₂ in each method, in our DFT code (2 atoms): 66 s on one H200.", "the molecule H₂ in each method, in our DFT code (2 atoms): 73 s on one H200.", "single points in r²SCAN, HSE06, DD-PBE0, HISS, with the search for lower states, in our DFT code (150 atoms): 2,543 s on 32 vCPUs (Intel Xeon).", "single points in HSE06, with the search for lower states, in our DFT code (150 atoms): 622 s on 32 vCPUs (AMD EPYC)."]}